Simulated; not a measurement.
{"formula": "CrUOSe2", "space_group": "C2/m", "property": "electric field gradients and quadrupole couplings", "method": {"name": "r²SCAN", "program": "dft", "known_error": "In our tests on 74 crystals, none a known magnet or with a U, 83 quadrupole couplings lay typically 10% from the measured ones, but small ones can be far off, and in four salts with nearly degenerate d orbitals Fe's Mössbauer splittings were mostly 1.6 to 3 times too large."}, "notes": ["The gradients are for atoms at rest. Vzz is the tensor's principal value of largest size. A coupling is the size of eQVzz/h, for the isotope's tabulated quadrupole moment Q (Stone, IAEA, INDC(NDS)-0833, 2021). A site's number counts its element's sites in the structure's order.", "Spin–orbit coupling is left out, which can move the gradients at and beside U. In our tests it moved some heavy elements' by next to nothing, and Bi's in Bi₂Se₃ by over half.", "The gradients are those of the magnetic state, whose order, uneven filling of the orbitals or slight distortion can give a site a gradient or an asymmetry that the structure's symmetry forbids. Where it makes a site's atoms differ, the largest is given. An NQR line leaves out the hyperfine field of that order, which would split it.", "The remaining notes are on the crystal's structure and ground state.", "A partly filled 5f shell has several states in r²SCAN, and a calculation can end in one that is up to 0.1 eV per atom above the lowest, with another gap and another ranking of the magnetic orders.", "The ground state's moments on uranium are the spins alone, without the orbital moments that spin–orbit coupling brings. The real moments on uranium, and their order, may be quite different, or they may vanish.", "r²SCAN puts the filled 5f levels of uranium too high and the empty ones too low, which can close a gap, and then makes its magnetic order unreliable.", "Without a U, r²SCAN can turn an insulating sulfide or selenide with moments into a metal, as r²SCAN did GaV₄S₈ in our tests, though most such metals had no gap in HSE06 either.", "r²SCAN can give a metal moments that are too large, or that the real one lacks, and can choose the wrong order.", "r²SCAN puts the magnetic metals Cr, Fe and Co too low in energy beside many of their compounds, so this crystal's energy above the hull may be too high."], "caution": "Some of these results are doubtful; see the notes after them.", "values": {"sites": {"Cr1": {"Vzz_1e21_V_per_m2": 1.6, "asymmetry": 0.22, "isotope": "53Cr", "quadrupole_coupling_size_MHz": 5.81, "highest_NQR_line_MHz": 2.93}, "Cr2": {"Vzz_1e21_V_per_m2": -0.64, "asymmetry": 0.86, "isotope": "53Cr", "quadrupole_coupling_size_MHz": 2.31, "highest_NQR_line_MHz": 1.29}, "U": {"Vzz_1e21_V_per_m2": null}, "O": {"Vzz_1e21_V_per_m2": 2.64, "asymmetry": 0.12, "Vzz_axis": "towards a neighbouring Cr", "isotope": "17O", "quadrupole_coupling_size_MHz": 1.63, "highest_NQR_line_MHz": 0.489}, "Se1": {"Vzz_1e21_V_per_m2": -4.26, "asymmetry": 0.86}, "Se2": {"Vzz_1e21_V_per_m2": -8.1, "asymmetry": 0.3}}}, "structure": {"cell": {"a": 11.521, "b": 3.829, "c": 8.345, "beta": 91.51}, "sites": [["Cr", "2a", 0, 0, 0], ["Cr", "2d", 0, 0.5, 0.5], ["U", "4i", 0.2296, 0, 0.3019], ["O", "4i", 0.331, 0, 0.5589], ["Se", "4i", 0.0515, 0, 0.7035], ["Se", "4i", 0.3565, 0, 0.9624]], "relaxed_in": "r²SCAN", "starting_structure": "a guess, made by putting other elements into another crystal's structure, and relaxing or resizing it with learned potentials"}, "ground_state": {"method": "r²SCAN", "program": "dft", "energy_above_hull_meV_per_atom": 21, "magnetic_order": "ferromagnetic"}, "notes_on_the_results": {"notes": ["In 10²¹ V/m², Vzz comes out as +32.2 (asymmetry 0.02) at U. That isn't given as a value, since the f shell may be partly filled, and this calculation can't be relied on for which of its orbitals are filled.", "By Löwdin's projections, O's p orbital along the axis of Vzz holds 1.61 electrons, and the two across it 1.64 each on average. These counts move charge from anions to cations, so they compare only between sites with like neighbours, and to about 0.03 electron. In our tests an imbalance of under 0.2 electron followed the gradient poorly.", "At Cr1, Cr2, Se1 and Se2, a coarser mesh of k-points may change the gradient by up to a quarter, or by 0.04 × 10²¹ V/m² where it is small.", "Where the asymmetry is near 1, Vzz's sign and axis say little."]}, "run_times": {"this_property": ["r²SCAN single point with electric field gradients, 2 runs (10 atoms, spin-polarised): 3.6 min (1,080 k-points) and 6.0 min (2,058 k-points) on 16 vCPUs (Intel Xeon).", "r²SCAN single point (10 atoms, 640 k-points, spin-polarised): 2.1 min on 16 vCPUs (Intel Xeon).", "Together these used 3.1 vCPU-hours."]}}